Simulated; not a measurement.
{"title": "Co-reactant's ligand exchange, on α-cristobalite SiO₂(101) with 4.9 single silanols per nm²: first Zr(NEt₂)₄ binds at O–H and loses NEt₂ as HNEt₂; and in this step H₂O replaces the grafted group's NEt₂ with OH, releasing HNEt₂", "sort": "co-reactant's ligand exchange", "process": "Steps of this sort occur in a co-reactant's half-cycle of atomic layer deposition. These molecules and this surface are one of many combinations that were calculated for comparison, and need not be a working process.", "equation": "O–Zr(NEt₂)₃* + H₂O → O–Zr(NEt₂)₂(OH)* + HNEt₂", "notation": "A star marks what is bound to the surface. The atoms before a grafted atom count the surface's hydrogens that its ligands have taken, and it may be bonded to more. NEt₂ is diethylamido.", "surface": "α-cristobalite SiO₂(101) with 4.9 single silanols per nm², carrying the product of O–H* + Zr(NEt₂)₄ → O–Zr(NEt₂)₃* + HNEt₂. Its Zr atom is bonded to one O and one OH of the face's own", "molecules": ["Zr(NEt₂)₄, tetrakis(diethylamido)zirconium", "H₂O, water", "HNEt₂, diethylamine"], "series": [{"series": "on several surfaces: first Zr(NEt₂)₄ binds at X–H and loses NEt₂ as HNEt₂; and in this step H₂O replaces the grafted group's NEt₂ with OH, releasing HNEt₂", "what_changes": "the surface", "here": "α-cristobalite SiO₂(101) with 4.9 single silanols per nm²"}, {"series": "on α-cristobalite SiO₂(101) with 4.9 single silanols per nm²: first M(NEt₂)₄ binds at O–H and loses NEt₂ as HNEt₂; and in this step H₂O replaces the grafted group's NEt₂ with OH, releasing HNEt₂", "what_changes": "the central atom M", "here": "Zr"}, {"series": "on α-cristobalite SiO₂(101) with 4.9 single silanols per nm²: first ZrL₄ binds at O–H and loses L as HL; and in this step H₂O replaces the grafted group's L with OH, releasing HL", "what_changes": "the ligand L", "here": "NEt₂"}, {"series": "on α-cristobalite SiO₂(101) with 4.9 single silanols per nm²: first Zr(NEt₂)₄ binds at O–H and loses NEt₂ as HNEt₂; and in this step HY replaces the grafted group's NEt₂ with Y, releasing HNEt₂", "what_changes": "the molecule HY", "here": "H₂O"}, {"series": "on α-cristobalite SiO₂(101) with 4.9 single silanols per nm²: first Zr(NEt₂)₄ binds at O–H and loses NEt₂ as HNEt₂; and in this step H₂O replaces the grafted group's NEt₂ with OH, releasing HNEt₂, with or without a helper, whose own adsorption counts in energies from the gas", "what_changes": "the helping molecule", "here": "none"}], "method": {"slab": "The slab was cut from the bulk crystal, with two sheets of tetrahedra. Its lowest layers are held at the bulk's places, and their cut bonds are capped with H. Its top was annealed with the learned potential PET-MAD-S 1.6, and r²SCAN+rVV10 then chose among several forms. The cell has r²SCAN+rVV10's own lattice constants. For this record DFT relaxed all but the 40 held atoms of the slab's 157 (ZrSi₃₂C₁₂H₄₅N₃O₆₄), in a periodic cell of 12.86 by 12.86 Å at 99° (1.63 nm²) that is 27.5 Å high. Any DFT that went into making the slab beforehand, as for its lattice constants, was done in our DFT code, another plane-wave PAW code.", "dft": "Plane-wave PAW DFT in VASP 6.6.1, with a cutoff of 500 eV, the Γ point alone, Gaussian smearing of 0.01 eV and a dipole correction. Each gas is one molecule in a box, at the same cutoff. The PAW datasets are VASP's C_GW_new, H_GW, N_GW_new, O_GW_new, Si and Zr_sv_GW, whose projectors are applied in real space on slabs. Structures were converged on r²SCAN+rVV10's own forces, to 0.03 eV/Å unless a doubt says otherwise, by our optimiser, in which a learned potential only chooses the next point, or for some of this step's minima by a preconditioned L-BFGS on DFT's forces alone. Each energy is then a single point from a fresh start, with its total moment held at a whole number. Where a closed shell on a slab had orbitals that polarise easily, or a narrow gap, a start with opposed moments was tried too, and a triplet if that won, if the gap was narrow or, in r²SCAN+rVV10, if one atom had filled and empty levels close together. A molecule with a small gap was tried at other total moments. Other methods began from r²SCAN+rVV10's moments, and on a slab kept an open shell's total. The lowest state is given, and that search can miss a lower one. The values in HSE06-D3(BJ), rev-vdW-DF2 and RPBE are such single points on r²SCAN+rVV10's structures, and not those methods' own minima or saddles. RPBE has no dispersion term, so can put a state that dispersion binds, as it does a large adsorbed molecule, far too high. Short launches in RPBE start each run, seed its spins, and print the charges of r²SCAN+rVV10's orbitals, which they then hold still. Their energies and forces, of which VASP can warn, aren't used.", "search": "Paths were searched with the potential PET-MAD (PET-MAD-S 1.6, learned from r²SCAN without spin), with D3(BJ) added. From 8 choices of reacting atoms it relaxed 286 poses with the bonds half made, tried to climb from 34 of them to saddles, and drove the bonds from 20 other starts, and found 37 paths, repeats included. The choices were of these sorts: at the grafted Zr, with the molecule's hydrogen going straight to the NEt₂; at the grafted Zr, with the molecule's proton passed on by an OH bonded to one Si; at the grafted Zr, with the molecule's proton passed on by an OH bonded to one Si and one Zr. A second learned potential made 169 further searches for saddles and relaxed 200 poses of the adsorbed gas. 3 of the lowest paths were then tried in DFT. A path, or another reaction altogether, may exist.", "zero_point_terms": "They are harmonic, from the vibrations of 19 atoms at and around the reacting bonds, with all the others held. Each is for r²SCAN+rVV10's own states, and needn't suit a method whose value is between others. None is given for a value whose free molecule isn't wholly among those atoms. DFT's are from central differences of 0.03 Å, which soften the turning of an X–H, so that a free H₂'s or HF's reads up to about 200i cm⁻¹. "}, "known_errors": ["This sort of step missed our check against measurements. Against 4 measured apparent activation energies, of silanes with silica's OH and of water with Al–CH₃, with zero-point terms added, r²SCAN+rVV10 was off by 0.27 eV on average (31% of their mean size), and too low in 2. On the same structures the error was 0.26 eV (30%) in HSE06-D3(BJ), 0.28 eV (33%) in rev-vdW-DF2, 0.48 eV (56%) in RPBE. Of 5 differences over 0.3 eV between those cases, r²SCAN+rVV10 had the right sign in 3, and was off by 0.45 eV (55%) on average. One reference was measured in supercritical CO₂, and one is our slope through two measured rates. No barrier of a metal precursor, or on a nitride, was checked. As a rough test of energies, one molecule's ligand exchanges in r²SCAN+rVV10 released this share of a whole cycle's measured heat, which includes the film's condensation: 72% for Al₂O₃. These checks, and any counts of repeated searches, are from calculations in our DFT code, another code. On our DFT code's structures for 81 cases, VASP's barriers and energies differed from that code's by a mean 0.016 eV in r²SCAN+rVV10 (1.4% of their mean size), by 0.009 eV or less in HSE06-D3(BJ) and RPBE (under 1%), and by 0.031 eV in rev-vdW-DF2 (3%). In the 38 quickest of 64 cases that were repeated whole, r²SCAN+rVV10's values differed by a median 0.013 eV (1%). But three of those searches ended with another path or site, and had values up to fourfold, or 1.5 eV, apart.", "In 97 random steps of this kind, searched with one potential, a second search with twice the tries found a path more than 0.1 eV lower, or one with no barrier, in 16, where barriers averaged 0.9 eV. Three slower ones hadn't ended, and neither search can find a mechanism that wasn't among its routes.", "In our DFT code, a finer k-mesh moved barriers and reaction energies by under 0.01 eV on average (under 1%), and by 0.17 eV at most.", "Energies are electronic ones, extrapolated to no smearing, with no zero-point, thermal or entropy terms and no spin–orbit coupling. They hold for this slab and coverage, and the slab's size wasn't varied for this case."], "doubts": ["Some of these results are doubtful; see the notes after them."], "reacting_bonds": {"where_the_product's_search_began": "at the grafted Zr, with the molecule's proton passed on by an OH bonded to one Si", "bonds_to_form": ["Zr112–O158", "H159–O106", "H109–N115"], "bonds_to_break": ["O158–H159", "O106–H109"], "bonds_free_to_break_or_stay": ["Zr112–N115"]}, "outcome": "No path for this step was found, so the barrier is unknown. One search ended thus: “The search hadn't ended after 540 DFT calculations.” The product is the lowest that a separate search with the potential found, relaxed by DFT.", "values": [{"quantity": "barrier", "definition": "No path was found.", "eV": null}, {"quantity": "adsorption energy", "definition": "The energy of the adsorbed complex less that of the reactants apart. It's negative where the gas binds, before it reacts. Only places near the reacting sites were searched.", "eV": {"r²SCAN+rVV10": -0.76, "HSE06-D3(BJ)": -0.75, "rev-vdW-DF2": -0.71, "RPBE": -0.39}, "agreement": "The slab's 3 methods with dispersion agree on the sign, and span 0.05 eV, or 7% of r²SCAN+rVV10's value. RPBE, without dispersion, has the same sign as r²SCAN+rVV10.", "zero_point_term_to_add_eV": {"r²SCAN+rVV10": 0.11}}, {"quantity": "reaction energy", "definition": "The energy of the products apart less that of the reactants apart. It's negative where the step releases energy.", "eV": {"r²SCAN+rVV10": -0.59, "HSE06-D3(BJ)": -0.56, "rev-vdW-DF2": -0.56, "RPBE": -1.43}, "agreement": "The slab's 3 methods with dispersion agree on the sign, and span 0.03 eV, or 5% of r²SCAN+rVV10's value. RPBE, without dispersion, has the same sign as r²SCAN+rVV10."}], "notes": ["HSE06-D3(BJ)'s exact exchange is on VASP's coarser grid (PRECFOCK = Fast). "], "states": {"about": "All of these are r²SCAN+rVV10's, unless a key names another method. An atom's number is its place in the cell, and a bonded neighbour is any atom within about 1.3 times the sum of the covalent radii, which at a saddle can be a mere contact. Energies count from the surface before the step, with any arriving gas far away. Stiff vibrations are the harmonic ones above 1300 cm⁻¹, of the atoms around the reacting bonds alone. A slab's gap and edges are those of the whole thin slab at its k-points, surface states and underside included, so they aren't the material's own. Where a molecule has no bound empty level, its LUMO is a state of its box. The dipole is the whole cell's, and is positive where its positive end is on top. Bader's charges are from VASP's smooth valence density, in basins that critic2 found, and in tests lay up to 0.23 e from those of our DFT code (about 6% of Si's, and 10% of H's). ", "in_order": [{"state": "the surface before the step", "is": "a minimum", "lengths_Å": {"H109–N115": 1.74, "O106–H109": 1.02, "Zr112–N115": 2.14}, "bonded_neighbours_Å": {"O106": "H109 1.02, Si82 1.61", "H109": "O106 1.02", "Zr112": "O98 2.02, O105 2.56, N130 2.05, N145 2.06, N115 2.14", "N115": "C116 1.47, C114 1.48, Zr112 2.14"}, "bader_charges_e": {"O106": -1.51, "H109": 0.65, "Zr112": 2.45, "N115": -1.29}, "gap_eV": {"r²SCAN+rVV10": 3.57, "HSE06-D3(BJ)": 4.36}, "band_edges_from_the_vacuum_eV": {"r²SCAN+rVV10": {"highest_filled": -4.73, "lowest_empty": -1.16}, "HSE06-D3(BJ)": {"highest_filled": -5.34, "lowest_empty": -0.98}}, "dipole_e_Å": 0.34}, {"state": "the arriving gas", "is": "a molecule of H₂O", "lengths_Å": {"O158–H159": 0.96}, "stiff_vibrations_per_cm": [1629, 3778, 3882], "bonded_neighbours_Å": {"O158": "H159 0.96, H160 0.96", "H159": "O158 0.96"}, "bader_charges_e": {"O158": -1.25, "H159": 0.62}, "homo_lumo_gap_eV": {"r²SCAN+rVV10": 7.19, "HSE06-D3(BJ)": 7.95}}, {"state": "the adsorbed complex", "is": "a minimum off the path, the lowest that was found with the gas whole, which may lie at another site", "energy_eV": -0.76, "lengths_Å": {"O158–H159": 0.98, "H159–O108": 1.77, "O158–H103": 1.77}, "bonded_neighbours_Å": {"H103": "O99 0.98", "O108": "H111 0.97, Si84 1.64", "O158": "H160 0.96, H159 0.98", "H159": "O158 0.98"}, "bader_charges_e": {"H103": 0.7, "O108": -1.49, "O158": -1.33, "H159": 0.69, "sum over the atoms from the gas": 0.02}, "gap_eV": {"r²SCAN+rVV10": 3.6, "HSE06-D3(BJ)": 4.23}, "dipole_e_Å": 0.57}, {"state": "the surface after the step", "is": "a minimum", "lengths_Å": {"Zr112–O158": 2.04, "H159–O106": 1.0, "O158–H159": 1.64}, "stiff_vibrations_per_cm": [3025, 3701, 3818], "bonded_neighbours_Å": {"O106": "H159 1.00, Si82 1.61", "Zr112": "O98 2.00, O158 2.04, O105 2.57, N130 2.03, N145 2.06", "O158": "H160 0.96, Zr112 2.04", "H159": "O106 1.00"}, "bader_charges_e": {"O106": -1.51, "Zr112": 2.49, "O158": -1.32, "H159": 0.69}, "gap_eV": {"r²SCAN+rVV10": 3.74, "HSE06-D3(BJ)": 4.54}, "band_edges_from_the_vacuum_eV": {"r²SCAN+rVV10": {"highest_filled": -5.02, "lowest_empty": -1.27}, "HSE06-D3(BJ)": {"highest_filled": -5.65, "lowest_empty": -1.11}}, "dipole_e_Å": 0.24}, {"state": "the leaving gas", "is": "a molecule of C₄H₁₁N", "lengths_Å": {"H109–N115": 1.02}, "bonded_neighbours_Å": {"H109": "N115 1.02", "N115": "H109 1.02, C116 1.46, C114 1.46"}, "bader_charges_e": {"H109": 0.39, "N115": -1.14}, "homo_lumo_gap_eV": {"r²SCAN+rVV10": 5.11, "HSE06-D3(BJ)": 5.58}}]}, "structures": {"about": "Positions in Å of the reacting groups and the atoms that hold them, with the vacuum along +z. The slab is periodic in its plane, so two bonded atoms may be printed a cell apart. The minima and saddles are r²SCAN+rVV10's.", "the surface before the step": "Si82 3.33 2.78 12.80; O98 3.61 -1.39 13.80; O105 6.64 -1.01 14.17; O106 3.02 2.12 14.23; H109 3.72 1.75 14.86; Zr112 4.49 -0.91 15.55; C113 3.47 2.54 17.37; C114 4.64 1.57 17.30; N115 4.96 1.13 15.92; C116 6.01 1.98 15.33; C117 7.42 1.76 15.88; H118 3.30 2.87 18.40; H119 2.56 2.06 17.01; H120 3.65 3.42 16.75; H121 5.53 2.04 17.74; H122 4.42 0.70 17.93; H123 5.74 3.04 15.46; H124 6.03 1.82 14.25; H125 7.76 0.74 15.71; H126 7.47 1.96 16.96; H127 8.12 2.44 15.39; N130 2.78 -1.02 16.67; N145 5.64 -2.24 16.63", "the surface after the step": "Si82 3.34 2.82 12.80; O98 3.54 -1.52 13.85; O105 6.70 -1.03 14.18; O106 3.00 2.18 14.24; Zr112 4.52 -1.09 15.54; N130 2.94 -1.13 16.81; N145 5.71 -2.46 16.51; O158 4.91 0.91 15.55; H159 3.73 1.76 14.77; H160 5.75 1.30 15.28"}, "notes_on_the_results": {"doubts": ["One of the potential's lowest adsorbed complexes reacted as DFT relaxed it, by this step or another, so there may be a way with no barrier, or a deeper well before the saddle."]}, "run_times": ["search for the lowest product with the learned potential PET-MAD and D3(BJ), 2 runs (160 to 173 atoms): 544 to 1,191 s each on 16 vCPUs (AMD EPYC, Intel Xeon).", "first guesses at the step's saddles with the learned potential PET-MAD and D3(BJ), 2 runs (160 to 173 atoms): 732 to 1,224 s each on 16 vCPUs (AMD EPYC, Intel Xeon).", "relaxations with a learned potential, and not DFT, 3 runs (144 to 160 atoms): 29 to 58 s each on one shared H100.", "checks of the proposed structures with the learned potential PET-MAD and D3(BJ), 3 runs (160 to 173 atoms): 97 to 875 s each on 8 vCPUs (Intel Xeon).", "r²SCAN+rVV10 relaxation in VASP, with the learned potential PET-MAD choosing the steps, 15 runs (112 to 160 atoms): 431 to 1,956 s each on 32 vCPUs (AMD EPYC, Intel Xeon).", "r²SCAN+rVV10 single point in VASP, after a rough start in RPBE, 17 runs (112 to 160 atoms): 365 to 1,253 s each on 32 vCPUs (AMD EPYC, Intel Xeon).", "r²SCAN+rVV10 relaxation of a molecule in VASP, with the learned potential PET-MAD choosing the steps, 4 runs (3 to 61 atoms): 92 to 2,414 s each on 8 vCPUs (AMD EPYC, Intel Xeon).", "r²SCAN+rVV10 single point of a molecule in VASP, after a rough start in RPBE, 4 runs (3 to 61 atoms): 86 to 2,531 s each on 8 vCPUs (AMD EPYC, Intel Xeon).", "search for the step's paths with the learned potential PET-MAD and D3(BJ) (160 atoms): 7,966 s on 16 vCPUs (Intel Xeon).", "searches for saddles and their ends with a learned potential, and not DFT, 3 runs (160 atoms): 16 to 231 s each on one shared H100.", "turning groups about their bonds, with no energies: 4 s on 4 vCPUs (Intel Xeon).", "r²SCAN+rVV10 search for saddles and their ends in VASP, with the learned potential PET-MAD choosing the steps (160 atoms): 73,354 s on 32 vCPUs (AMD EPYC).", "r²SCAN+rVV10 relaxation in VASP, by a preconditioned L-BFGS, 2 runs (160 atoms): 1,885 to 3,481 s each on 32 vCPUs (AMD EPYC, Intel Xeon).", "rev-vdW-DF2 single point of a molecule in VASP, after a rough start in RPBE, 2 runs (3 to 16 atoms): 31 to 74 s each on 8 vCPUs (AMD EPYC).", "RPBE single point of a molecule in VASP, after a rough start in RPBE, 2 runs (3 to 16 atoms): 17 to 54 s each on 8 vCPUs (AMD EPYC).", "HSE06-D3(BJ) single point of a molecule in VASP, after a rough start in RPBE, 2 runs (3 to 16 atoms): 25 to 64 s each on 8 vCPUs (AMD EPYC).", "rev-vdW-DF2 single point in VASP, after a rough start in RPBE, 3 runs (144 to 160 atoms): 667 to 1,185 s each on 16 vCPUs (AMD EPYC, Intel Xeon).", "RPBE single point in VASP, after a rough start in RPBE, 3 runs (144 to 160 atoms): 432 to 982 s each on 16 vCPUs (AMD EPYC).", "HSE06-D3(BJ) single point in VASP, after a rough start in RPBE, 3 runs (144 to 160 atoms): 2,750 to 3,431 s each on 32 vCPUs (AMD EPYC).", "r²SCAN+rVV10 force constants by finite differences in VASP, 3 runs (144 to 160 atoms): 6,733 to 17,760 s each on 32 vCPUs (AMD EPYC, Intel Xeon).", "r²SCAN+rVV10 force constants by finite differences in VASP, 2 runs (3 to 16 atoms): 363 to 3,577 s each on 8 vCPUs (AMD EPYC)."]}